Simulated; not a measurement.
{"formula": "ZrTi7Ni5", "space_group": "Imm2", "property": "electric field gradients and quadrupole couplings", "method": {"name": "r²SCAN", "program": "our DFT code", "known_error": "In our tests on 74 crystals, none a known magnet or with a U, 83 quadrupole couplings lay typically 10% from the measured ones, but small ones can be far off, and in four salts with nearly degenerate d orbitals Fe's Mössbauer splittings were mostly 1.6 to 3 times too large."}, "notes": ["The gradients are for atoms at rest. Vzz is the tensor's principal value of largest size. A coupling is the size of eQVzz/h, for the isotope's tabulated quadrupole moment Q (Stone, IAEA, INDC(NDS)-0833, 2021). A site's number counts its element's sites in the structure's order.", "The gradients are those of the magnetic state, whose order, uneven filling of the orbitals or slight distortion can give a site a gradient or an asymmetry that the structure's symmetry forbids. Where it makes a site's atoms differ, the largest is given. An NQR line leaves out the hyperfine field of that order, which would split it."], "caution": "Some of these results are doubtful; see the notes after them.", "structure": {"cell": {"a": 4.948, "b": 8.71, "c": 8.83}, "sites": [["Zr", "2a", 0, 0, 0], ["Ti", "2a", 0, 0, 0.3387], ["Ti", "2a", 0, 0, 0.6409], ["Ti", "2b", 0, 0.5, 0.279], ["Ti", "4d", 0, 0.2995, 0.5289], ["Ti", "4d", 0, 0.3481, 0.9944], ["Ni", "2b", 0, 0.5, 0.733], ["Ni", "8e", 0.2486, 0.2543, 0.263]], "relaxed_in": "r²SCAN", "starting_structure": "a calculated one from the Alexandria database"}, "values": {"sites": {"Zr": {"Vzz_1e21_V_per_m2": 0.88, "asymmetry": 0.47, "isotope": "91Zr", "quadrupole_coupling_size_MHz": 3.73, "highest_NQR_line_MHz": 1.08}, "Ti1": {"Vzz_1e21_V_per_m2": 3.57, "asymmetry": 0.04, "Vzz_axis": "along c (towards a neighbouring Ti)", "isotope": "49Ti", "quadrupole_coupling_size_MHz": 21.3, "highest_NQR_line_MHz": 4.57}, "Ti2": {"Vzz_1e21_V_per_m2": -1.84, "asymmetry": 0.89, "Vzz_axis": "along b", "isotope": "49Ti", "quadrupole_coupling_size_MHz": 11.0, "highest_NQR_line_MHz": 2.15}, "Ti3": {"Vzz_1e21_V_per_m2": -4.91, "asymmetry": 0.13, "Vzz_axis": "along b", "isotope": "49Ti", "quadrupole_coupling_size_MHz": 29.3, "highest_NQR_line_MHz": 6.28}, "Ti4": {"Vzz_1e21_V_per_m2": -3.54, "asymmetry": 0.15, "Vzz_axis": "at 43° to its shortest bond (to Ni)", "isotope": "49Ti", "quadrupole_coupling_size_MHz": 21.1, "highest_NQR_line_MHz": 4.52}, "Ti5": {"Vzz_1e21_V_per_m2": 3.73, "asymmetry": 0.25, "Vzz_axis": "towards a neighbouring Ti", "isotope": "49Ti", "quadrupole_coupling_size_MHz": 22.3, "highest_NQR_line_MHz": 4.74}, "Ni1": {"Vzz_1e21_V_per_m2": 3.65, "asymmetry": 0.33, "isotope": "61Ni", "quadrupole_coupling_size_MHz": 14.3, "highest_NQR_line_MHz": 7.28}, "Ni2": {"Vzz_1e21_V_per_m2": -1.8, "asymmetry": 0.96, "isotope": "61Ni", "quadrupole_coupling_size_MHz": 7.04, "highest_NQR_line_MHz": 4.03}}}, "ground_state": {"method": "r²SCAN", "program": "our DFT code", "energy_above_hull_meV_per_atom": 64, "magnetic_order": "ferrimagnetic", "kind_of_order_is_decided_in_this_method": false}, "notes_on_the_results": {"notes": ["The gradient at Ni1 and Ni2 is less sure than the known error says. In our repeats of gradients over 0.3 × 10²¹ V/m² that passed our other checks, our DFT code's and VASP's sizes differed by over a quarter at 17 of 48 sites of Ni and 12 of 44 of Ir, against 4% of all others.", "At Zr, Ni1 and Ni2, a coarser mesh of k-points may change the gradient by up to a quarter, or by 0.04 × 10²¹ V/m² where it is small.", "Where the asymmetry is near 1, Vzz's sign and axis say little.", "The remaining notes are on the crystal's structure and ground state.", "DFT often gives a metal weak moments that the real one lacks, so this one's may not be real."]}, "run_times": {"this_property": ["Our DFT code, r²SCAN single point with electric field gradients, 2 runs (13 atoms, spin-polarised): 2.1 min (500 k-points) and 3.2 min (1,215 k-points) on 16 vCPUs."]}}